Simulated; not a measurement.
{"formula": "PdPt2Au9", "space_group": "P4/mmm", "property": "relaxed structure and formation energy", "method": {"name": "r²SCAN", "program": "dft", "known_error": "On alloys and other crystals with few anions or none in our tests, it missed measured formation enthalpies by 0.05 eV per atom and volumes by 1.5% on average. Its competing phases and elements may have used any of our builds. Put on one zero, their energies agreed within 0.13 meV per atom in nine of ten, but about one magnetic run in fifty ended in another state."}, "notes": ["A learned potential took the relaxation's first steps, and DFT finished it. No distortion of lower symmetry was looked for, except any that an order of spins or orbitals brings, so the crystal may be unstable against one.", "The values with spin–orbit coupling rest on a further run, with no atom moved. All the others leave it out.", "The hull is built from a list of measured and predicted phases of these elements, in the same method. Most of those were relaxed by a learned potential and then loosely by DFT, which in a few left the potential's cell as it was.", "In our tests the cohesive energies of 22 transition metals missed by 0.4 eV per atom on average, and a compound carries its elements' errors in proportion.", "The states at the Fermi level are averaged over about 0.1 eV.", "A label such as Au1 counts that element's sites, in the structure's order.", "The formation energy is relative to fcc Pd (ferromagnetic in r²SCAN, unlike the real metal; the moments lower that metal by about 10 meV per Pd atom), fcc Pt and fcc Au.", "Our list of phases has no other structure of this formula, so none was compared."], "structure": {"cell": {"a": 4.072, "c": 12.227}, "sites": [["Pd", "1a", 0, 0, 0], ["Pt", "2g", 0, 0, 0.3336], ["Au", "1c", 0.5, 0.5, 0], ["Au", "2e", 0, 0.5, 0.5], ["Au", "2h", 0.5, 0.5, 0.3326], ["Au", "4i", 0, 0.5, 0.166]], "relaxed_in": "r²SCAN", "before_relaxation": {"source": "a calculated one from the Alexandria database", "space_group": "P4/mmm", "cell": {"a": 4.104, "c": 12.354}, "sites": [["Pd", "1a", 0, 0, 0], ["Pt", "2g", 0, 0, 0.3335], ["Au", "1c", 0.5, 0.5, 0], ["Au", "2e", 0, 0.5, 0.5], ["Au", "2h", 0.5, 0.5, 0.3328], ["Au", "4i", 0, 0.5, 0.1662]]}}, "values": {"formation_energy_eV_per_atom": -0.009, "energy_above_hull_meV_per_atom": 24, "cohesive_energy_eV_per_atom": 3.86, "band_gap_eV": 0.0, "states_at_fermi_level_per_eV_per_atom": 0.35, "unenhanced_sommerfeld_coefficient_mJ_per_K2_per_mol_of_atoms": 0.83, "density_g_per_cm3": 18.59, "volume_Å3_per_atom": 16.89, "magnetic_order": "none", "formation_energy_with_spin_orbit_eV_per_atom": -0.01, "band_gap_with_spin_orbit_eV": 0.0, "states_at_fermi_level_with_spin_orbit_per_eV_per_atom": 0.39, "dimensions_of_bonding": 3, "is_polar": false, "nearest_neighbours_Å": {"Au–Au": 2.87, "Pd–Au": 2.87, "Pt–Au": 2.88}, "neighbours": {"Pd": "12 Au (8 at 2.87 and 4 at 2.88 Å) [cuboctahedron]", "Pt": "12 Au (8 at 2.88 and 4 at 2.89 Å) [cuboctahedron]", "Au1": "8 Au at 2.87 Å and 4 Pd at 2.88 Å [cuboctahedron]", "Au2": "4 Pt at 2.88 Å and 8 Au (4 at 2.88 and 4 at 2.89 Å) [cuboctahedron]", "Au3": "4 Pt at 2.88 Å and 8 Au (4 at 2.88 and 4 at 2.89 Å) [cuboctahedron]", "Au4": "2 Pd at 2.87 Å, 8 Au (2 at 2.87 and 6 at 2.88 Å) and 2 Pt at 2.89 Å [cuboctahedron]"}, "lowest_mixture_of_other_formulas": [{"formula": "PdAu8", "space_group": "I4/mmm", "share_of_atoms": 0.75, "formation_energy_eV_per_atom": -0.044, "structure_is_from": "OQMD"}, {"formula": "Pt", "share_of_atoms": 0.167}, {"formula": "Au", "share_of_atoms": 0.083}], "energy_above_that_mixture_meV_per_atom": 24}, "notes_on_the_results": {"notes": ["No lower state came from starting with parallel or opposed spins."]}, "run_times": {"relaxation_and_ground_state": ["The learned potential PET-MAD, first guess at the structure, which DFT may not use (12 atoms): 14 s on 4 vCPUs (AMD EPYC).", "r²SCAN single point, 7 runs (12 atoms): from 7 s (144 k-points, light settings) to 54 s (144 k-points, spin-polarised, light settings) on 4 vCPUs, summing to 3.3 min.", "r²SCAN single point, 4 runs (24 atoms, 72 k-points, spin-polarised, light settings): 11 to 23 s each on 16 vCPUs, summing to 65 s.", "r²SCAN relaxation (12 atoms, 243 k-points, 5 steps): 8 s on 16 vCPUs (AMD EPYC).", "r²SCAN single point with band energies (12 atoms, 256 k-points, bands at 130 k-points): 12 s on 16 vCPUs (AMD EPYC).", "r²SCAN single point with density of states (12 atoms, 147 k-points, 1,176-point k-mesh for the density of states): 14 s on 16 vCPUs (Intel Xeon).", "r²SCAN+SOC single point with density of states (12 atoms, 147 k-points, 1,176-point k-mesh for the density of states): 35 s on 16 vCPUs (AMD EPYC).", "Together these used 50 vCPU-minutes."]}}